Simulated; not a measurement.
{"molecule": "MoCl5(OH)", "what": "The cross section and rate for the ionisation of pentachloro(hydroxo)molybdenum by electrons, with its polarisability, in the gas", "formula": "HCl5MoO", "ligands": {"OH": "hydroxo"}, "about": "Each species is calculated as one molecule in vacuum, in its lowest form found. Molecules are chosen to fill series, and some have never been made.", "series": ["The ions of MoCl5X, in the gas", "The ions of MoClₙ(OH), in the gas"], "method": {"structure": "The lowest form found of the neutral, a singlet, from starts that the learned potential OrbMol-v2 proposed. It was relaxed in ωB97X-D3(BJ), in PySCF.", "cross_section": "The binary-encounter-Bethe (BEB) model of Kim and Rudd (Phys. Rev. A 50, 3954), a formula with no fitted constant, on the binding and kinetic energies of Hartree–Fock orbitals from PySCF 2.15.1. Those are in def2-TZVP. The level with the largest share (89%) of the orbital that ωB97X-D3(BJ)'s ion lacks is moved to ωB97M-V's vertical ionisation energy, as is any that lies above that, and the others keep Hartree–Fock's energies, which are often too deep. The rates depend strongly on those levels, so they're rougher than the peak. It's the total over all the ions that a collision gives, but leaves out excitation followed by autoionisation. Orbitals of like energies are listed together. Atoms beyond Ne have that basis uncontracted, and SBKJC core potentials, after Huo and Kim (Chem. Phys. Lett. 319, 576). Ionisation from those cores is left out.", "on_G₀W₀'s_levels": "The same sum, on ωB97X-D3(BJ)'s orbitals in that basis, with their binding energies from PySCF's G₀W₀ (density-fitted, by analytic continuation), and with no level moved. Each estimates a band of the photoelectron spectrum, without spin–orbit coupling, though beyond about 20 eV a real band often breaks up into satellites. Levels that DFT puts deeper than 40 eV only keep DFT's energies, and are marked so. A level's make-up is Löwdin's, in the free atoms' orbitals.", "dipole_and_polarisability": "ωB97M-V without its VV10 term, in PySCF, with all electrons in x2c-TZVPPall and diffuse functions. The polarisability is the electronic part alone, from the dipole in small static fields."}, "checks_against_measurements": ["On 1 measured peak cross section of a transition metal's compound, BEB on Hartree–Fock's levels is off by 0.30 Å² (2.0%), but that is too few to judge. BEB on G₀W₀'s levels is off by 9.7%.", "The rates, and the cross sections away from the peak, aren't checked.", "On 23 measured first photoelectron bands of transition metals' compounds (mostly closed shells), G₀W₀ is off by a mean of 0.25 eV (2.6%) and at most 0.7 eV, which passes the limit of 5% that was set beforehand. Their deeper levels aren't checked.", "On 16 measured polarisabilities (of hydrides, halides, three metallocenes and OsO4), ωB97M-V is off by a mean of 0.31 Å³ (3.6%), which passes the limit of 6% that was set beforehand, as do its trends. It had no case like this one, so this counts as unchecked."], "vertical_ionisation_energy_eV": {"ωB97M-V": 10.84, "PBE0-D3(BJ)": 10.57, "r²SCAN-D4": 10.26, "B2GP-PLYP-D3(BJ)": 10.7, "CCSD(T)": 10.74}, "Hartree–Fock_orbitals_[binding_eV,kinetic_eV,electrons]": [[12.1, 26.6, 4, "moved to the ionisation energy"], [12.2, 27.0, 2], [12.6, 26.2, 4], [13.0, 24.9, 2], [13.3, 26.9, 2], [13.5, 31.6, 2], [13.8, 27.1, 2], [15.0, 26.6, 4], [15.5, 29.2, 2], [15.9, 23.4, 2], [16.5, 26.0, 2], [17.1, 33.4, 2], [17.5, 46.2, 2], [18.0, 51.2, 2], [21.6, 53.3, 2], [29.6, 16.1, 4], [30.1, 16.5, 4], [30.8, 14.5, 2], [38.1, 75.6, 2], [57.9, 51.1, 6], [89.8, 33.6, 2], [562.2, 794.4, 2]], "BEB_cross_section_Å²": {"12 eV": 0.282, "15 eV": 2.11, "20 eV": 6.82, "30 eV": 13.5, "50 eV": 19.1, "70 eV": 20.3, "100 eV": 19.8, "200 eV": 15.7, "500 eV": 9.23, "1000 eV": 5.59}, "its_peak": {"eV": 75, "Å²": 20.3}, "BEB_rate_coefficient_for_Maxwellian_electrons_m³_per_s": {"kT = 2 eV": {"value": 3e-16, "with_the_methods'_highest_and_lowest_ionisation_energies": [3e-16, 3.7e-16]}, "kT = 3 eV": {"value": 3e-15, "with_the_methods'_highest_and_lowest_ionisation_energies": [3e-15, 3.4e-15]}, "kT = 5 eV": {"value": 2.3e-14, "with_the_methods'_highest_and_lowest_ionisation_energies": [2.3e-14, 2.5e-14]}, "kT = 10 eV": {"value": 1.3e-13, "with_the_methods'_highest_and_lowest_ionisation_energies": [1.3e-13, 1.4e-13]}}, "on_G₀W₀'s_levels": {"G₀W₀_levels_[binding_eV,kinetic_eV,electrons,make-up]": [[11.0, 27.2, 6, "98% Cl 3p"], [11.5, 26.4, 4, "98% Cl 3p"], [11.7, 25.4, 2, "98% Cl 3p"], [12.0, 28.2, 2, "91% Cl 3p"], [12.1, 34.7, 2, "78% Cl 3p, 21% O 2p"], [12.5, 28.5, 2, "86% Cl 3p"], [13.4, 28.3, 4, "82% Cl 3p"], [13.9, 30.6, 2, "76% Cl 3p"], [14.2, 25.6, 2, "64% Cl 3p, 35% Mo 4d"], [14.7, 26.3, 2, "76% Cl 3p"], [15.0, 33.8, 2, "54% Cl 3p, 36% Mo 4d"], [15.1, 43.7, 2, "45% O 2p, 34% Mo 4d"], [15.4, 49.0, 2, "49% O 2p, 28% Mo 4d"], [19.0, 54.6, 2, "64% O 2p"], [24.7, 16.2, 4, "96% Cl 3s"], [25.1, 16.7, 4, "88% Cl 3s"], [25.6, 14.6, 2, "80% Cl 3s"], [32.0, 76.3, 2, "74% O 2s"], [50.9, 50.7, 6, "97% Mo 4p", "DFT's"], [78.2, 33.6, 2, "97% Mo 4s", "DFT's"], [525.6, 793.8, 2, "100% O 1s", "DFT's"]], "BEB_cross_section_Å²": {"12 eV": 0.468, "15 eV": 3.53, "20 eV": 9.44, "30 eV": 17.1, "50 eV": 23.1, "70 eV": 24.2, "100 eV": 23.3, "200 eV": 18.2, "500 eV": 10.5, "1000 eV": 6.35}, "its_peak": {"eV": 70, "Å²": 24.2}, "BEB_rate_coefficient_for_Maxwellian_electrons_m³_per_s": {"kT = 2 eV": 4.8e-16, "kT = 3 eV": 4.6e-15, "kT = 5 eV": 3.2e-14, "kT = 10 eV": 1.7e-13}, "agreement": "Its first level, at 10.89 eV, is within 1% of ωB97M-V's vertical ionisation energy without its spin–orbit shift. Its peak is 19% above that on Hartree–Fock's levels, and its rate at kT = 3 eV is 50% above theirs."}, "in_ωB97M-V": {"dipole_moment_D": 1.68, "mean_polarisability_Å³": 20.4}, "atoms_in_ωB97X-D3(BJ)_Å": "Mo 0.000 0.000 0.000; Cl -0.812 0.079 -2.120; Cl 1.222 -1.973 -0.389; Cl 1.878 0.966 -0.798; Cl -1.303 1.797 0.430; Cl 0.860 0.283 2.083; O -1.204 -1.253 0.540; H -1.061 -2.210 0.533", "run_times": ["ωB97X-D3(BJ) relaxations of a neutral species, with its vibrations, and its single points in four functionals and with spin–orbit coupling, and its ions at that structure, its Hartree–Fock orbitals and its dipole in small fields, in PySCF (8 atoms): 1,296 s on 8 vCPUs (Intel Xeon).", "ωB97X-D3(BJ) single points of a neutral and its cation, with the neutral's Hartree–Fock orbitals and G0W0 levels, in PySCF (8 atoms): 206 s on 8 vCPUs (AMD EPYC)."]}